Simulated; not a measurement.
{"formula": "CrRu", "space_group": "Cmmm", "property": "magnetocrystalline anisotropy and orbital moments", "method": {"name": "r²SCAN with spin–orbit coupling, in the projected form, by second variation, summed by tetrahedra, without the spins' canting", "program": "dft", "known_error": "On 20 ferromagnetic metals in our tests, given their measured structures and orders, it had the measured easy direction for 16 and the anisotropy constant within a factor of two for 10, but another order can reverse its sign. r²SCAN has no unique form for spins that can tilt. On 60 random magnets with small cells, in the DFT code but with smearing, older PAW data and coarser k-meshes, the spin–orbit part in its multicollinear form, which we trust less, differed from the projected form's by a median of 21%, and had the other sign for 6."}, "notes": ["The anisotropy is for 0 K, and includes the dipolar energy. We haven't tested the orbital moments against measurements.", "The remaining notes are on the crystal's structure and ground state.", "r²SCAN puts the magnetic metals Cr, Fe and Co too low in energy beside many of their compounds, so one that has been made can seem unstable, most of all where that element is among its competing phases.", "r²SCAN can give a metal moments that are too large, or that the real one lacks, and can choose the wrong order."], "caution": "The crystal's structure or ground state is in some doubt; see the notes after the results.", "values": {"anisotropy_constant_MJ_per_m3": 0.006, "anisotropy_energy_meV_per_magnetic_atom": 0.001, "hard_axis": "a", "direction_is_clear_of_the_k_point_error": false, "orbital_moments_μB": {"spins along c": {"Cr": -0.003}, "spins along b": {"Cr": 0.004}}}, "structure": {"cell": {"a": 5.843, "b": 6.358, "c": 2.799}, "sites": [["Cr", "4g", 0.2073, 0, 0], ["Ru", "4j", 0, 0.2859, 0.5]], "relaxed_in": "r²SCAN", "starting_structure": "a calculated one from the Alexandria database"}, "ground_state": {"method": "r²SCAN", "program": "dft", "energy_above_hull_meV_per_atom": 136, "magnetic_order": "antiferromagnetic"}, "notes_on_the_results": {"notes": ["In the calculated order, spins are opposed in all of the Cr–Cr pairs at 2.42 Å and in half at 2.80 Å. The real crystal's pattern can be another.", "Spin–orbit coupling is added to the collinear state by second variation. In r²SCAN the spin moments within atomic spheres are Cr ±1.91 μB.", "The easiest direction comes out as c. Spins along b cost 0.0010 meV per magnetic atom more, and along a, the hardest, 0.1162. The barrier between the first two is K = 0.006 MJ/m³, to within about 0.037 from the k-points and how they are summed. K is too near its error, so which direction is easier isn't settled.", "In meV per magnetic atom, the energy along b less that along c is made of +0.0239 from spin–orbit coupling in second variation with smearing, −0.0121 from removing the smearing and −0.0109 from the dipolar fields between the atoms (without a sample's shape). Half the change in each element's spin–orbit energy is Cr +0.0471, Ru −0.0215. That splits what two elements cause together equally between them, and would add up to the first part if second order were exact. The shares leave out what removing the smearing adds, so they are at best a rough guide to which element causes the anisotropy.", "Orbital moments are means over a site's atoms, projected on orthogonalised (Löwdin) atomic orbitals, in second variation, and positive where parallel to the atom's spin.", "The dipolar part is summed over the spin density of the run without spin–orbit coupling. It leaves out each atom's field on itself, taking an atom to be all the points that lie nearest to it. With touching spheres as the atoms, it would be −0.0101 meV per magnetic atom, in place of −0.0109.", "In its projected form, r²SCAN sees the spin density only along the direction that is being tested, so a tilt of the spins away from that direction has no exchange field. Symmetry lets the spins cant when they lie along some of these directions. The projected form leaves out the energy of that canting, which can exceed the whole anisotropy, and reverse its sign.", "The finest k-mesh has 1,960 points. The directions' energies are summed on it by tetrahedra, which have no smearing but converge more slowly with the k-mesh. The density, the spin and orbital moments and the elements' shares have a Gaussian smearing of 0.1 eV. The PAW data and the cutoff, of 528 eV, are the defaults of the DFT code.", "The remaining notes are on the crystal's structure and ground state.", "In its magnetic order, a distortion shifts atoms by up to 0.01 Å, which is averaged out in the structure that is given."]}, "run_times": {"this_property": ["r²SCAN single point (16 atoms, 245 k-points, spin-polarised): 51 s on 8 vCPUs (Intel Xeon).", "NumPy and SciPy, dipolar sum over the spin density: 12 s on 8 vCPUs (Intel Xeon).", "r²SCAN single point with force-theorem magnetic anisotropy, continued from the converged state (16 atoms, 245 k-points, 1,960-point k-mesh for the non-self-consistent bands, spin-polarised): 13 min on 8 vCPUs (Intel Xeon).", "Together these used 1.9 vCPU-hours."]}}